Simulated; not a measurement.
{"material": "amorphous Ga₈₃Si₉In₈ oxide", "family": "amorphous oxide semiconductors", "design": {"base": "Ga", "second": "In", "second_percent": 8, "third": "Si", "third_percent": 9, "fourth": null, "fourth_percent": 0}, "nominal_atomic_percent": {"Ga": 32.61, "In": 3.14, "O": 60.71, "Si": 3.54}, "method": "The learned potential PET-MAD-S 1.6 cooled 6 melts of about 100 atoms (starting temperature 2900 to 3400 K) at 64 to 74 K/ps, with its pressure corrected to DFT's, to 45% of their starting temperature, and then to 300 K in a few ps. r²SCAN+rVV10 then relaxed each glass's atoms and volume at 0 K. Springs kept the hot anions from pairing. So fast a quench leaves more disorder than a real glass has, and the composition may really crystallise or unmix. VASP then calculated the cells in r²SCAN+rVV10 at one k-point, without spin. A cell counts as relaxed if no force is over 0.15 eV/Å. A learned potential proposes how the ions follow a strain or a field, and directions in which it slides are pinned. That can leave one cell's modulus a fifth too high. The moduli are Voigt's averages, an upper bound. Neighbours are counted within 1.32 times the cation's usual distance to its three nearest anions, and their means are over the cations. The mean bond length averages each kind of bond's median. The formation energy is from the elements' crystals and molecules, whose runs had their own cutoff and k-meshes, with no correction. The electrons' responses are plain r²SCAN's. The spectrum is of independent electrons on a finer mesh, with the empty bands raised by HSE06's shift. Tauc's line is fitted where α is 30,000 to 200,000 per cm, and no gap is given where it ends well below the cells' lowest transitions. The index is at 633 nm, from ε∞ in a finite field, with that spectrum's dispersion.", "check_against_measurements": {"summary": "Against measurements on dense films and bulk glasses of oxides and oxynitrides, this method's mean error, and its root-mean-square error in a change, were: density 1% low and 5% (45 cases); Young's modulus 18% low and 21% (29 cases); index 1% high and 3% (34 cases); dielectric constant κ 3% low and 37% (76 cases); Tauc gap 13% low and 23% (31 cases, and 1 with no value). Over amorphous materials of all sorts, they were 1% high and 2% for 50 bond lengths, and 1% high and 13% for 53 coordination numbers. No formation energy or thermal conductivity was compared.", "properties": {"density": {"bar": "met", "least_change_taken_as_resolved": "12%"}, "Young's modulus": {"bar": "missed, with an error in a change of 21% (23% among films), against a bar of 11% and 64% for predicting no change", "least_change_taken_as_resolved": "26%"}, "refractive index": {"bar": "missed, with an error in a change of 4.1% among films, against a bar of 3.5% and 19% for predicting no change", "least_change_taken_as_resolved": "7%"}, "dielectric constant κ": {"bar": "missed, with an error in a change of 37% (45% among films), against a bar of 15% and 90% for predicting no change", "least_change_taken_as_resolved": "57%"}, "mean bond length": {"bar": "missed, with an error in a change of 2.7% among films, against a bar of 2% and 22% for predicting no change", "least_change_taken_as_resolved": "4%"}, "mean coordination number": {"bar": "missed, with an error in a change of 13% (15% among films), against a bar of 10% and 69% for predicting no change", "least_change_taken_as_resolved": "17%"}}}, "density_g_per_cm3": {"mean": 5.054, "standard_error": 0.029, "cells": 6}, "youngs_modulus_gpa": {"mean": 108.419, "standard_error": 2.727, "cells": 6}, "refractive_index": {"mean": 1.86, "standard_error": 0.003, "cells": 4}, "static_dielectric_constant": {"mean": 10.769, "standard_error": 0.496, "cells": 4}, "mean_coordination": {"mean": 4.565, "standard_error": 0.021, "cells": 6}, "mean_bond_length_angstrom": {"mean": 1.896, "standard_error": 0.002, "cells": 6}, "formation_energy_ev_per_atom": {"mean": -2.079, "standard_error": 0.01, "cells": 6}, "reuss_lower_bound_on_youngs_modulus_gpa": 96.987, "neighbours": {"Ga": {"O": {"number": 4.513, "median_distance_angstrom": 1.89}}, "In": {"O": {"number": 5.684, "median_distance_angstrom": 2.148}}, "O": {"Ga": {"number": 2.429, "median_distance_angstrom": 1.89}, "In": {"number": 0.295, "median_distance_angstrom": 2.148}, "Si": {"number": 0.232, "median_distance_angstrom": 1.637}}, "Si": {"O": {"number": 4.048, "median_distance_angstrom": 1.637}}}, "notes_on_the_results": {"remarks": ["HSE06's highest filled and lowest empty levels at Γ, which may be a defect's, lie 3.64, 3.67, 3.69, 3.34 eV apart in the cells. It puts the six levels on each side of the gap 1.24 eV further apart, on average, than r²SCAN does.", "No Tauc gap is given, since the fitted line ends below the cells' lowest transitions.", "The cells' own indices are 1.857, 1.862, 1.868, 1.853, and those cells' mean density is 5.068 g/cm³."]}, "run_times": ["melt and quench on the learned potential PET-MAD-S 1.6 (with VASP's single points, to correct its pressure), 6 runs (99 to 102 atoms): 2,092 to 3,325 s each on 16 vCPUs (AMD EPYC, Intel Xeon).", "r²SCAN+rVV10 relaxation in VASP, 6 runs (99 to 102 atoms): 817 to 3,334 s each on 16 vCPUs (AMD EPYC, Intel Xeon).", "r²SCAN response to a field in VASP, 4 runs (99 to 102 atoms): 1,050 to 2,041 s each on 16 vCPUs (AMD EPYC, Intel Xeon).", "r²SCAN+rVV10 force constants in VASP, 4 runs (99 to 102 atoms): 1,388 to 1,708 s each on 16 vCPUs (AMD EPYC, Intel Xeon).", "r²SCAN+rVV10 elastic constants in VASP, 6 runs (99 to 102 atoms): 1,992 to 3,617 s each on 16 vCPUs (AMD EPYC, Intel Xeon).", "HSE06 levels in VASP, 4 runs (99 to 102 atoms): 247 to 384 s each on 16 vCPUs (AMD EPYC, Intel Xeon).", "r²SCAN optical spectrum in VASP, 4 runs (99 to 102 atoms): 1,294 to 1,955 s each on 16 vCPUs (AMD EPYC, Intel Xeon)."]}